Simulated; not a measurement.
{"formula": "HfZrZn6", "space_group": "P-6m2", "property": "relaxed structure and formation energy", "method": {"name": "r²SCAN", "program": "dft", "known_error": "On alloys and other crystals with few anions or none in our tests, it missed measured formation enthalpies by 0.05 eV per atom and volumes by 1.5% on average. Its competing phases and elements may have used one too. Put on one zero, their energies agreed within 0.13 meV per atom in nine of ten, but about one magnetic run in fifty ended in another state."}, "notes": ["A learned potential took the relaxation's first steps, and DFT finished it. No distortion of lower symmetry was looked for, except any that an order of spins or orbitals brings, so the crystal may be unstable against one.", "The values with spin–orbit coupling rest on a further run, with no atom moved. All the others leave it out.", "The hull is built from a list of measured and predicted phases of these elements, in the same method. Most of those were relaxed by a learned potential and then loosely by DFT, which in a few left the potential's cell as it was.", "In our tests the cohesive energies of 22 transition metals missed by 0.4 eV per atom on average, and a compound carries its elements' errors in proportion.", "The states at the Fermi level are averaged over about 0.1 eV.", "A label such as Zn1 counts that element's sites, in the structure's order.", "The formation energy is relative to hcp Hf, ω-Zr (lower in r²SCAN than its usual form) and hcp Zn."], "structure": {"cell": {"a": 5.818, "c": 4.319}, "sites": [["Hf", "1a", 0, 0, 0], ["Zr", "1d", "1/3", "2/3", 0.5], ["Zn", "3j", 0.5104, 0.4896, 0], ["Zn", "3k", 0.8247, 0.1753, 0.5]], "relaxed_in": "r²SCAN", "before_relaxation": {"source": "a calculated one, made by putting other elements into a structure from the Materials Project or the Crystallography Open Database and relaxing it with the learned potential PET-OMat", "space_group": "P-6m2", "cell": {"a": 5.871, "c": 4.371}, "sites": [["Hf", "1a", 0, 0, 0], ["Zr", "1d", "1/3", "2/3", 0.5], ["Zn", "3j", 0.5085, 0.4915, 0], ["Zn", "3k", 0.8255, 0.1745, 0.5]]}}, "values": {"formation_energy_eV_per_atom": -0.277, "energy_above_hull_meV_per_atom": 8, "cohesive_energy_eV_per_atom": 2.89, "band_gap_eV": 0.0, "states_at_fermi_level_per_eV_per_atom": 0.44, "unenhanced_sommerfeld_coefficient_mJ_per_K2_per_mol_of_atoms": 1.04, "density_g_per_cm3": 8.68, "volume_Å3_per_atom": 15.83, "magnetic_order": "none", "formation_energy_with_spin_orbit_eV_per_atom": -0.276, "band_gap_with_spin_orbit_eV": 0.0, "states_at_fermi_level_with_spin_orbit_per_eV_per_atom": 0.44, "dimensions_of_bonding": 3, "is_polar": false, "nearest_neighbours_Å": {"Zn–Zn": 2.68, "Hf–Zn": 2.79, "Zr–Zn": 2.8}, "neighbours": {"Hf": "12 Zn (6 at 2.79 and 6 at 2.91 Å) [anticuboctahedron]", "Zr": "12 Zn (6 at 2.80 and 6 at 2.91 Å) [anticuboctahedron]", "Zn1": "8 Zn (4 at 2.68, 2 at 2.73 and 2 at 3.09 Å), 2 Zr at 2.80 Å and 2 Hf at 2.91 Å [anticuboctahedron]", "Zn2": "8 Zn (4 at 2.68, 2 at 2.76 and 2 at 3.06 Å), 2 Hf at 2.79 Å and 2 Zr at 2.91 Å [anticuboctahedron]"}, "shortest_distances_of_other_pairs_Å": {"Hf–Zr": 3.99}, "lowest_mixture_of_other_formulas": [{"formula": "ZrZn4", "space_group": "Fm-3m", "share_of_atoms": 0.625, "formation_energy_eV_per_atom": -0.284, "structure_is_by_analogy": true}, {"formula": "HfZn2", "space_group": "Fd-3m", "share_of_atoms": 0.375, "formation_energy_eV_per_atom": -0.288, "structure_is_from": "the Materials Project"}], "energy_above_that_mixture_meV_per_atom": 8}, "notes_on_the_results": {"notes": ["Another structure of this formula, one from Alexandria in space group Amm2, is level with the crystal, and has nearly the same volume.", "No lower state came from starting with parallel or opposed spins."]}, "run_times": {"relaxation_and_ground_state": ["The learned potential PET-MAD, first guess at the structure, which DFT may not use (8 atoms): 16 s on 4 vCPUs (AMD EPYC).", "r²SCAN single point, 7 runs: from 9 s (8 atoms, 288 k-points, light settings) to 32 s (16 atoms, 144 k-points, spin-polarised, light settings) on 4 vCPUs (AMD EPYC), summing to 2.3 min.", "r²SCAN single point, 2 runs (16 atoms, 144 k-points, spin-polarised, light settings): 21 to 23 s each on 16 vCPUs (AMD EPYC).", "r²SCAN relaxation (8 atoms, 441 k-points, 5 steps): 20 s on 4 vCPUs (AMD EPYC).", "r²SCAN relaxation (8 atoms, 972 k-points, 5 steps): 17 s on 16 vCPUs (AMD EPYC).", "r²SCAN single point with band energies (8 atoms, 441 k-points, bands at 166 k-points): 26 s on 4 vCPUs (AMD EPYC).", "r²SCAN single point with density of states (8 atoms, 175 k-points, 1,400-point k-mesh for the density of states): 18 s on 4 vCPUs (AMD EPYC).", "r²SCAN+SOC single point with density of states (8 atoms, 175 k-points, 1,400-point k-mesh for the density of states): 25 s on 16 vCPUs (AMD EPYC).", "Together these used 38 vCPU-minutes."]}}